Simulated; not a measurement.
{"formula": "PdCu6Zn2", "space_group": "C2/m", "property": "electric field gradients and quadrupole couplings", "method": {"name": "r²SCAN", "program": "our DFT code", "known_error": "In our tests on 74 crystals, 83 quadrupole couplings of various elements lay typically 10% from the measured ones, and within 25% four times in five, though small ones can be far off."}, "notes": ["The gradients are for atoms at rest. Vzz is the tensor's principal value of largest size. A coupling is the size of eQVzz/h, for the isotope's tabulated quadrupole moment Q (Stone, IAEA, INDC(NDS)-0833, 2021). A site's number counts its element's sites in the structure's order.", "The gradient at Pd is what is left of large parts that cancel. In our repeats of gradients over 0.3 × 10²¹ V/m² that passed our other checks, our DFT code's and VASP's sizes differed by over a quarter at 3 of 36 sites of Pd and 12 of 55 of Pt."], "caution": "Some of these results are doubtful; see the notes after them.", "values": {"sites": {"Pd": {"Vzz_1e21_V_per_m2": -2.75, "asymmetry": 0.43, "isotope": "105Pd", "quadrupole_coupling_size_MHz": 43.9, "highest_NQR_line_MHz": 12.7}, "Cu1": {"Vzz_1e21_V_per_m2": -1.47, "asymmetry": 0.33, "Vzz_axis": "at 16° to its shortest bond (to Cu)", "isotope": "63Cu", "quadrupole_coupling_size_MHz": 7.83, "highest_NQR_line_MHz": 3.98}, "Cu2": {"Vzz_1e21_V_per_m2": 1.14, "asymmetry": 0.54, "Vzz_axis": "at 26° to its shortest bond (to Cu)", "isotope": "63Cu", "quadrupole_coupling_size_MHz": 6.07, "highest_NQR_line_MHz": 3.18}, "Cu3": {"Vzz_1e21_V_per_m2": 0.94, "asymmetry": 0.46, "Vzz_axis": "at 15° to its shortest bond (to Cu)", "isotope": "63Cu", "quadrupole_coupling_size_MHz": 5.02, "highest_NQR_line_MHz": 2.6}, "Zn": {"Vzz_1e21_V_per_m2": 1.34, "asymmetry": 0.17, "isotope": "67Zn", "quadrupole_coupling_size_MHz": 3.95, "highest_NQR_line_MHz": 1.18}}}, "structure": {"cell": {"a": 8.214, "b": 3.661, "c": 7.764, "beta": 108.87}, "sites": [["Pd", "2a", 0, 0, 0], ["Cu", "4i", 0.0021, 0, 0.3413], ["Cu", "4i", 0.3343, 0, 0.4459], ["Cu", "4i", 0.3355, 0, 0.1191], ["Zn", "4i", 0.3289, 0, 0.7732]], "relaxed_in": "r²SCAN", "starting_structure": "a calculated one from the Alexandria database"}, "ground_state": {"method": "r²SCAN", "program": "our DFT code", "energy_above_hull_meV_per_atom": 36, "magnetic_order": "none"}, "notes_on_the_results": {"notes": ["At Cu2, a coarser mesh of k-points changes the gradient by 7%.", "At Cu3, a coarser mesh of k-points changes the gradient by 6%.", "By Löwdin's projections, Cu1's d orbitals hold 9.81 electrons, and dxy + dx²−y² − (dxz + dyz)/2 − dz² is +0.01, with z along the axis of Vzz; Cu2's d orbitals hold 9.82 electrons, and dxy + dx²−y² − (dxz + dyz)/2 − dz² is 0.00, with z along the axis of Vzz; Cu3's d orbitals hold 9.82 electrons, and dxy + dx²−y² − (dxz + dyz)/2 − dz² is 0.00, with z along the axis of Vzz. These counts move charge from anions to cations, so they compare only between sites with like neighbours, and to about 0.03 electron. A positive imbalance makes Vzz more positive, but uneven p orbitals, which aren't counted, often outweigh it.", "At Pd and Zn, a coarser mesh of k-points may change the gradient by up to a quarter, or by 0.04 × 10²¹ V/m² where it is small."]}, "run_times": {"this_property": ["Our DFT code, r²SCAN single point with electric field gradients, 2 runs (9 atoms): 26 s (1,728 k-points) and 37 s (3,888 k-points) on 16 vCPUs (AMD EPYC).", "Our DFT code, r²SCAN single point (9 atoms, 864 k-points): 45 s on 16 vCPUs (Intel Xeon).", "Together these used 29 vCPU-minutes."]}}